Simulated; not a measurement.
{"formula": "La2MgGaS5", "space_group": "Cmc2_1", "property": "plasma frequency and Fermi velocity", "method": {"name": "r²SCAN", "program": "The DFT code and BoltzTraP2 26.3.1", "known_error": "In our tests on 28 metals, its plasma frequencies missed the measured ones by 13% in the median and were mostly too high, most of all in the magnets Fe and FeSn, at 1.7 and 2.6 times the measured."}, "notes": ["BoltzTraP2 interpolated the bands from 273 irreducible k-points. The sums over the Fermi surface are at 300 K, without spin–orbit coupling. The plasma frequency is Drude's, unscreened. All electrons are taken to have one mean free path λ, which isn't calculated. Correlations that make electrons heavier are left out."], "structure": {"cell": {"a": 3.963, "b": 16.922, "c": 11.741}, "sites": [["La", "4a", 0, 0.1187, 0], ["La", "4a", 0, 0.1341, 0.3648], ["Mg", "4a", 0, 0.2062, 0.6606], ["Ga", "4a", 0, 0.4431, 0.2323], ["S", "4a", 0, 0.0463, 0.6336], ["S", "4a", 0, 0.2909, 0.015], ["S", "4a", 0, 0.3155, 0.312], ["S", "4a", 0, 0.3541, 0.6792], ["S", "4a", 0, 0.4963, 0.905]], "relaxed_in": "r²SCAN", "starting_structure": "a calculated one from the Alexandria database"}, "values": {"plasma_frequency_eV": 2.31, "rms_fermi_velocity_1e5_m_per_s": 4.64, "resistivity_times_mean_free_path_1e-16_ohm_m2": 46.7, "lowest_plasma_frequency_eV": 0.52, "highest_plasma_frequency_eV": 3.75, "resistivity_times_mean_free_path_along_best_axis_1e-16_ohm_m2": 18.0, "resistivity_times_mean_free_path_along_worst_axis_1e-16_ohm_m2": 647}, "ground_state": {"method": "r²SCAN", "program": "dft", "energy_above_hull_meV_per_atom": 107, "magnetic_order": "none"}, "notes_on_the_results": {"notes": ["The plasma frequency is 3.75 eV along a, 1.29 along c and 0.52 along b, with a root mean square of 2.31. On their own k-mesh, these sums have 0.21 states per eV and atom at the Fermi level.", "The resistivity times λ is 18.0 × 10⁻¹⁶ Ω m² along a, 138 along c and 647 along b, with a harmonic mean of 46.7."]}, "run_times": {"this_property": ["r²SCAN single point with band energies, 5 runs (18 atoms, 120 k-points): from 19 s (bands at 48 k-points) to 61 s (bands at 320 k-points) on 16 vCPUs (AMD EPYC), summing to 3.7 min.", "BoltzTraP2, band interpolation and Boltzmann transport, 3 runs (18 atoms, 6 bands): from 3 s (48 irreducible k-points) to 3 s (273 irreducible k-points) on 4 vCPUs (AMD EPYC), summing to 9 s.", "Together these used 60 vCPU-minutes."]}}